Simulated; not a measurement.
{"formula": "Bi2TeSI2", "space_group": "Pm", "property": "orbital make-up of the electronic states", "method": {"name": "r²SCAN+rVV10, with Löwdin's projections of the states", "program": "our DFT code", "known_error": "In our tests on 61 crystals, our DFT code and VASP agreed within 0.05 eV on a centre and 1 point on a share nine times in ten, but another choice of orbitals often changes a share by 10 to 60% of itself, and typically moves a centre by 0.1 eV, or by 0.3 for an early metal's d and 0.7 for a metal's p."}, "notes": ["Our DFT code projects the states on free atoms' orbitals, made orthogonal by Löwdin's method, and our own script averages over energy, so counts and shares are approximate.", "A shell's centre is the mean energy of the middle 80% of its filled states, over all its element's atoms, and its marks are the means around their 10% and 90% points. Its count includes its share of the bonds, so a formally empty shell has one too.", "Energies are from the valence-band top, and states are counted down to −17 eV. A shell may have gaps between its marks, so its centre is a mean and needn't be a level. Weight in a distant band can pull a mark far out, and the centre too.", "The shares of the highest filled and the lowest empty state are means over any states that are degenerate with them. Those within 0.3 eV can differ, since a flatter band nearby can outweigh that state.", "The rest of the states lies in shells that aren't named, such as most elements' outer s, or in no orbital, as between the atoms.", "These states are calculated without spin–orbit coupling, which would split Bi 6p, I 5p and Te 5p, and could mix or swap the make-up of the band edges.", "The remaining notes are on the crystal's structure and ground state.", "Without spin–orbit coupling, the gap in r²SCAN+rVV10 of a compound of Pb, Bi or Po can be far wider than the real one, as it is in PbTe and Bi₂Te₃.", "With spin–orbit coupling a gap in r²SCAN+rVV10 is usually too narrow, so it needn't be nearer the real one than the gap without."], "values": {"filled_shells": {"Bi 6s": {"electrons_per_atom": 2.0, "centre_eV": -10.13, "lower_mark_eV": -13.1, "upper_mark_eV": -3.9}, "Bi 6p": {"electrons_per_atom": 2.4, "centre_eV": null, "lower_mark_eV": null, "upper_mark_eV": -1.4}, "Te 5s": {"electrons_per_atom": 1.9, "centre_eV": -10.03, "lower_mark_eV": -11.5, "upper_mark_eV": -6.8}, "Te 5p": {"electrons_per_atom": 4.3, "centre_eV": -1.53, "lower_mark_eV": -4.3, "upper_mark_eV": -0.3}, "S 3p": {"electrons_per_atom": 4.6, "centre_eV": -2.14, "lower_mark_eV": -4.6, "upper_mark_eV": -0.7}, "I 5p": {"electrons_per_atom": 5.3, "centre_eV": -1.84, "lower_mark_eV": -3.6, "upper_mark_eV": -0.6}}, "shares_within_0.3_eV_of_the_valence_band_top_percent": {"Te 5p": 41, "I 5p": 30, "S 3p": 13, "Bi 6s": 9, "Bi 6p": 5, "the rest": 1}, "shares_within_0.3_eV_of_the_conduction_band_bottom_percent": {"Bi 6p": 67, "I 5p": 12, "Te 5p": 3, "S 3p": 2, "Te 5s": 2, "the rest": 13}, "shares_of_the_highest_filled_state_percent": {"Te 5p": 46, "I 5p": 21, "S 3p": 19, "Bi 6s": 10, "Bi 6p": 2, "the rest": 1}, "shares_of_the_lowest_empty_state_percent": {"Bi 6p": 72, "I 5p": 7, "Te 5s": 3, "Te 5p": 1, "S 3p": 1, "the rest": 15}}, "structure": {"cell": {"a": 7.563, "b": 4.252, "c": 6.853, "beta": 90.43}, "sites": [["Bi", "1a", 0, 0, 0], ["Bi", "1b", 0.4404, 0.5, 0.0349], ["Te", "1a", 0.2915, 0, 0.3008], ["S", "1b", 0.1492, 0.5, 0.8062], ["I", "1a", 0.628, 0, 0.7397], ["I", "1b", 0.8126, 0.5, 0.2885]], "relaxed_in": "r²SCAN+rVV10", "starting_structure": "a calculated one from the Open Quantum Materials Database"}, "ground_state": {"method": "r²SCAN+rVV10", "program": "our DFT code", "energy_above_hull_meV_per_atom": 30, "magnetic_order": "none"}, "notes_on_the_results": {"notes": ["Part of Bi 6p lies far down, among the s bands, which pull its lower mark down to −9.9 eV, and can pull its centre too, which comes out at −3.50 eV, so neither is given as a value."]}, "run_times": {"this_property": ["Our DFT code, r²SCAN+rVV10 single point with density of states (6 atoms, 96 k-points, 832-point k-mesh for the density of states): 38 s on 16 vCPUs (Intel Xeon)."]}}